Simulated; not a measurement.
{"formula": "Na5V7O14", "space_group": "P1", "property": "Bader charges", "method": {"name": "r²SCAN+U (U = 1 eV on V), with Bader's analysis of the density", "program": "our DFT code", "known_error": "In our tests on over 100 crystals, our DFT code's and VASP's mean charges of an element differed by 0.01 e in the median, and by about 0.3 e at most, in perchlorates, where our DFT code's match a calculation with all the electrons."}, "notes": ["Sites are numbered by element in the order of the structure's list, and are given only where an element's atoms differ by 0.05 e or more.", "A Bader charge is not an oxidation state: in a salt it's usually smaller, and in an alloy it also counts how the atoms share the space.", "Our own script averages the atoms' charges, and gives any maximum of the density on a bond between two like atoms of a non-metal or metalloid to those atoms.", "The remaining notes are on the crystal's structure and ground state.", "In our tests on oxides, the gap in r²SCAN with a U missed measured ones by 0.5 eV on average, and was about as often too wide as too narrow.", "r²SCAN+U can choose the wrong magnetic order, or give one to a crystal that really has none.", "With a U, an order of the d orbitals can distort a crystal far more than it really does."], "caution": "The crystal's structure or ground state is in some doubt; see the notes after the results.", "structure": {"cell": {"a": 5.188, "b": 7.021, "c": 8.147, "alpha": 92.59, "beta": 100.5, "gamma": 95.83}, "sites": [["Na", "1a", 0, 0, 0], ["Na", "1a", 0.143, 0.3088, 0.3064], ["Na", "1a", 0.2917, 0.5875, 0.5855], ["Na", "1a", 0.5675, 0.1548, 0.1521], ["Na", "1a", 0.8459, 0.7193, 0.7183], ["V", "1a", 0.0713, 0.1526, 0.6526], ["V", "1a", 0.2099, 0.4459, 0.9394], ["V", "1a", 0.3611, 0.7245, 0.2191], ["V", "1a", 0.4987, 0.0123, 0.5102], ["V", "1a", 0.64, 0.2936, 0.7952], ["V", "1a", 0.7783, 0.5796, 0.0812], ["V", "1a", 0.9228, 0.872, 0.3714], ["O", "1a", 0.0345, 0.6284, 0.3048], ["O", "1a", 0.104, 0.6852, 0.9866], ["O", "1a", 0.1628, 0.8945, 0.5888], ["O", "1a", 0.2525, 0.9823, 0.2831], ["O", "1a", 0.3128, 0.198, 0.8867], ["O", "1a", 0.386, 0.2632, 0.5709], ["O", "1a", 0.4451, 0.4671, 0.162], ["O", "1a", 0.5362, 0.5481, 0.8596], ["O", "1a", 0.6089, 0.7607, 0.451], ["O", "1a", 0.6828, 0.8366, 0.1446], ["O", "1a", 0.7477, 0.0424, 0.7301], ["O", "1a", 0.8311, 0.1151, 0.4138], ["O", "1a", 0.8933, 0.3255, 0.0277], ["O", "1a", 0.9706, 0.408, 0.7181]], "relaxed_in": "r²SCAN+U (U = 1 eV on V)", "starting_structure": "a calculated one from the Materials Project"}, "values": {"mean_charges_e": {"Na": 0.88, "V": 1.99, "O": -1.31}, "charges_of_unlike_sites_e": {"V1": 1.93, "V2": 2.14, "V3": 1.93, "V4": 1.93, "V5": 1.92, "V6": 1.93, "V7": 2.13, "O1": -1.3, "O2": -1.27, "O3": -1.3, "O4": -1.35, "O5": -1.3, "O6": -1.32, "O7": -1.3, "O8": -1.3, "O9": -1.29, "O10": -1.3, "O11": -1.32, "O12": -1.27, "O13": -1.35, "O14": -1.31}, "mean_basin_volumes_Å3": {"Na": 8.0, "V": 7.6, "O": 14.0}}, "ground_state": {"method": "r²SCAN+U", "program": "our DFT code", "energy_above_hull_meV_per_atom": 17, "magnetic_order": "ferromagnetic", "kind_of_order_is_decided_in_this_method": false}, "notes_on_the_results": {"notes": ["The remaining notes are on the crystal's structure and ground state.", "The crystal's relaxation began in space group P-1 with 26 atoms in the primitive cell, and didn't keep that symmetry.", "The magnetic order is undecided, since the lowest states are too close to rank with confidence.", "The gap depends on the order: in r²SCAN+U and on the same k-points, another state, with opposed spins and no net moment, has a gap that is 0.18 eV wider."]}, "run_times": {"this_property": ["Our DFT code, r²SCAN+U single point with Bader charges (26 atoms, 160 k-points, spin-polarised): 5.0 min on 16 vCPUs (Intel Xeon)."]}}